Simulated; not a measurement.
{"formula": "Mg7SiN6", "space_group": "Ibam", "property": "effective masses", "method": {"name": "r²SCAN without spin–orbit coupling or phonons, as the bare bands' conductivity masses, averaged over each edge's carriers at 300 K", "program": "The DFT code and BoltzTraP2 26.3.1", "known_error": "In our tests against HSE06 with spin–orbit coupling, r²SCAN's mean masses were 8% off for the electrons of 12 semiconductors and 13% off for the holes of nine, which were mostly too light."}, "notes": ["A carrier's mass is the harmonic mean over directions.", "The distance to the next band is the least at one k-point, among the states within 0.1 eV of the edge.", "Coordinates of k are in the reciprocal axes of the conventional cell.", "The remaining notes are on the crystal's structure and ground state.", "The gap in r²SCAN is typically 20 to 30% too narrow, by our tests."], "values": {"electron_mass_mₑ": 0.29, "electron_masses_by_direction_mₑ": {"along c": 0.26, "along a": 0.3, "along b": 0.3}, "electron_density_of_states_mass_mₑ": 0.28, "effective_density_of_conduction_states_at_300_K_per_cm3": 3.7e+18, "conduction_bottom_at": "Γ", "distance_to_the_next_conduction_band_eV": 1.69, "hole_mass_mₑ": 1.3, "hole_masses_by_direction_mₑ": {"along c": 0.96, "along b": 1.2, "along a": 2.4}, "hole_density_of_states_mass_mₑ": 1.3, "effective_density_of_valence_states_at_300_K_per_cm3": 3.8e+19, "valence_top_at": "zone-boundary point k = (0, 0, 1)", "distance_to_the_next_valence_band_eV": 0.17}, "structure": {"cell": {"a": 5.448, "b": 10.198, "c": 11.398}, "sites": [["Mg", "4a", 0, 0, 0.25], ["Mg", "8j", 0.2174, 0.0427, 0], ["Mg", "16k", 0.1057, 0.2712, 0.1202], ["Si", "4b", 0.5, 0, 0.25], ["N", "8j", 0.1291, 0.8449, 0], ["N", "16k", 0.1938, 0.3945, 0.3279]], "relaxed_in": "r²SCAN", "starting_structure": "a calculated one from the Alexandria database"}, "ground_state": {"method": "r²SCAN", "program": "dft", "energy_above_hull_meV_per_atom": 83, "magnetic_order": "none"}, "run_times": {"this_property": ["r²SCAN single point with band energies, 6 runs (28 atoms, 45 k-points): from 9 s (bands at 37 k-points) to 23 s (bands at 211 k-points) on 16 vCPUs (AMD EPYC), summing to 1.7 min.", "BoltzTraP2, band interpolation and Boltzmann transport (28 atoms, 6 bands, 480 irreducible k-points): 11 s on 4 vCPUs (Intel Xeon).", "Together these used 28 vCPU-minutes."]}}